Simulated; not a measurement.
{"formula": "SmRu2", "space_group": "Fd-3m", "property": "magnetic moments under pressure", "method": {"name": "r²SCAN, from cells of slightly less and more volume with the shape and atoms relaxed, at 0 K", "program": "our DFT code", "known_error": "In our tests of r²SCAN on three strongly magnetic metals, the net moment's fall with pressure was within 12% of the measured one in two of them, but three times too small in YFe₂, and in 29 crystals whose d ln m/d ln V was 1 or more, another meta-GGA found no magnetic order in half, and typically differed by a factor of two in the rest; none of those tests used our PAW files with 4f in the core."}, "notes": ["The remaining notes are on the crystal's structure and ground state.", "A real form can lie above another if it is made at high pressure or temperature. DFT can also misrank two forms, as r²SCAN puts rutile above anatase, and hcp Co above bcc.", "Sm is calculated as trivalent, with its 4f electrons held in the core, so their moment and levels are left out. Its PAW file is pslibrary's, regenerated with an added f projector that was set by agreement with VASP."], "caution": "The crystal's structure or ground state is in some doubt; see the notes after the results.", "structure": {"origin_choice": 2, "cell": {"a": 7.575}, "sites": [["Sm", "8a", 0.125, 0.125, 0.125], ["Ru", "16d", 0.5, 0.5, 0.5]], "relaxed_in": "r²SCAN", "starting_structure": "a measured one from the Crystallography Open Database"}, "values": {"log_moment_slope_with_log_volume": 5.3, "hydrostatic_bulk_modulus_GPa": 169}, "ground_state": {"method": "r²SCAN", "program": "our DFT code", "energy_above_hull_meV_per_atom": 23, "magnetic_order_without_4f_moments": "ferromagnetic", "kind_of_order_is_decided_in_this_method": false}, "notes_on_the_results": {"notes": ["With 2% less and more volume (steps of 0.02 in ln V), and the shape and atoms relaxed, in the same magnetic order, the pressure changes by +3.53 and −3.22 GPa, which is a bulk modulus of 169 GPa.", "The integral of the spin density's size, which is 0.16 μB per atom, changes by −9.37% when squeezed and by +11.83% when stretched, so d ln m/d ln V is 5.30. The net moment changes by −0.022 and +0.029 μB per formula unit.", "The remaining notes are on the crystal's structure and ground state.", "The crystal lies 23 meV per atom above another structure of this formula, one from the Materials Project in space group P6_3/mmc.", "The magnetic order is undecided, since the lowest states are too close to rank with confidence. DFT often gives a metal weak moments, outside its 4f shells, that the real one lacks, so this one's may not be real. In the real crystal, ordered 4f spins can induce such weak moments, and set their order."]}, "run_times": {"this_property": ["Our DFT code, r²SCAN relaxation in a fixed cell, 3 runs (6 atoms, 9×9×9 k-mesh, spin-polarised, 1 step): 7 to 9 s each on 16 vCPUs (AMD EPYC), summing to 24 s."]}}